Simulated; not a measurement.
{"formula": "C10H6Cl4CuI2N2", "space_group": "C2/m", "property": "electric field gradients and quadrupole couplings", "method": {"name": "r²SCAN+rVV10", "program": "dft", "known_error": "In our tests on 74 crystals, none a known magnet or with a U, 83 quadrupole couplings lay typically 10% from the measured ones, but small ones can be far off, and in four salts with nearly degenerate d orbitals Fe's Mössbauer splittings were mostly 1.6 to 3 times too large."}, "notes": ["The gradients are for atoms at rest. Vzz is the tensor's principal value of largest size. A coupling is the size of eQVzz/h, for the isotope's tabulated quadrupole moment Q (Stone, IAEA, INDC(NDS)-0833, 2021). A site's number counts its element's sites in the structure's order.", "Spin–orbit coupling is left out, which can move the gradients at and beside I. In our tests it moved some heavy elements' by next to nothing, and Bi's in Bi₂Se₃ by over half.", "The gradients are those of the magnetic state, whose order, uneven filling of the orbitals or slight distortion can give a site a gradient or an asymmetry that the structure's symmetry forbids. Where it makes a site's atoms differ, the largest is given. An NQR line leaves out the hyperfine field of that order, which would split it.", "Our tests had no ²H, and no ¹⁴N in a molecule. Where water or a CH₃, NH₃ or NH₄ group turns, a measured coupling is an average, and can be far smaller.", "The remaining notes are on the crystal's structure and ground state.", "r²SCAN binds monovalent Cu in halides too weakly against divalent Cu and the metal, by 0.3 to 0.5 eV for each Cu atom in our tests against measurement. So it makes the real CuCl, CuBr and CuI unstable, and halides with less Cu too stable.", "Without a U, the gap in r²SCAN+rVV10 of a compound with moments on an open d shell can be several times too narrow.", "r²SCAN+rVV10 can choose the wrong magnetic order, or give one to a crystal that really has none."], "caution": "Some of these results are doubtful; see the notes after them.", "values": {"sites": {"Cu": {"Vzz_1e21_V_per_m2": -11.9, "asymmetry": 0.14, "Vzz_axis": "at 86° to its shortest bond (to N)", "isotope": "63Cu", "quadrupole_coupling_size_MHz": 63.1, "highest_NQR_line_MHz": 31.7}, "C1": {"Vzz_1e21_V_per_m2": -2.44, "asymmetry": 0.41}, "C2": {"Vzz_1e21_V_per_m2": -3.09, "asymmetry": 0.81}, "C3": {"Vzz_1e21_V_per_m2": 2.59, "asymmetry": 0.36}, "C4": {"Vzz_1e21_V_per_m2": -2.61, "asymmetry": 0.08}, "C5": {"Vzz_1e21_V_per_m2": 3.72, "asymmetry": 0.14}, "N": {"Vzz_1e21_V_per_m2": -5.18, "asymmetry": 0.22, "isotope": "14N", "quadrupole_coupling_size_MHz": 2.56, "highest_NQR_line_MHz": 2.06}, "H1": {"Vzz_1e21_V_per_m2": 2.72, "asymmetry": 0.09, "isotope": "2H", "quadrupole_coupling_size_MHz": 0.188, "highest_NQR_line_MHz": 0.145}, "H2": {"Vzz_1e21_V_per_m2": 2.85, "asymmetry": 0.06, "isotope": "2H", "quadrupole_coupling_size_MHz": 0.197, "highest_NQR_line_MHz": 0.15}, "H3": {"Vzz_1e21_V_per_m2": 2.82, "asymmetry": 0.04, "isotope": "2H", "quadrupole_coupling_size_MHz": 0.195, "highest_NQR_line_MHz": 0.148}, "I": {"Vzz_1e21_V_per_m2": 117, "asymmetry": 0.08, "isotope": "127I", "quadrupole_coupling_size_MHz": 1949, "highest_NQR_line_MHz": 584}, "Cl1": {"Vzz_1e21_V_per_m2": 11.3, "asymmetry": 0.54, "isotope": "35Cl", "quadrupole_coupling_size_MHz": 22.3, "highest_NQR_line_MHz": 11.7}, "Cl2": {"Vzz_1e21_V_per_m2": 12.6, "asymmetry": 0.19, "isotope": "35Cl", "quadrupole_coupling_size_MHz": 25.0, "highest_NQR_line_MHz": 12.6}, "Cl3": {"Vzz_1e21_V_per_m2": 36.0, "asymmetry": 0.16, "isotope": "35Cl", "quadrupole_coupling_size_MHz": 71.1, "highest_NQR_line_MHz": 35.7}}}, "structure": {"cell": {"a": 15.373, "b": 14.561, "c": 8.019, "beta": 119.75}, "sites": [["Cu", "4i", 0.1165, 0, 0.2235], ["C", "8j", 0.1227, 0.182, 0.3916], ["C", "8j", 0.1254, 0.19, 0.1074], ["C", "8j", 0.126, 0.2769, 0.41], ["C", "8j", 0.1314, 0.2849, 0.1182], ["C", "8j", 0.1305, 0.3294, 0.2709], ["N", "8j", 0.1204, 0.139, 0.2423], ["H", "8j", 0.1237, 0.1521, -0.0102], ["H", "8j", 0.127, 0.3084, 0.533], ["H", "8j", 0.1353, 0.4034, 0.2853], ["I", "8j", 0.1486, 0.3611, 0.9155], ["Cl", "4i", 0.0502, 0, 0.8501], ["Cl", "4i", 0.2875, 0, 0.3508], ["Cl", "8j", 0.1249, 0.1158, 0.5701]], "relaxed_in": "r²SCAN+rVV10", "starting_structure": "a measured one from the Crystallography Open Database"}, "ground_state": {"method": "r²SCAN+rVV10", "program": "dft", "energy_above_hull_meV_per_atom": 292, "magnetic_order": "antiferromagnetic"}, "notes_on_the_results": {"notes": ["By Löwdin's projections, Cu's d orbitals hold 9.38 electrons, and dxy + dx²−y² − (dxz + dyz)/2 − dz² is −0.54, with z along the axis of Vzz. These counts move charge from anions to cations, so they compare only between sites with like neighbours, and to about 0.03 electron. A positive imbalance makes Vzz more positive, but uneven p orbitals, which aren't counted, often outweigh it.", "Where the asymmetry is near 1, Vzz's sign and axis say little."]}, "run_times": {"this_property": ["r²SCAN+rVV10 single point with electric field gradients (50 atoms, 60 k-points, spin-polarised): 3.7 min on 16 vCPUs (Intel Xeon).", "r²SCAN+rVV10 single point (50 atoms, 60 k-points, spin-polarised): 3.5 min on 16 vCPUs (Intel Xeon).", "Together these used 1.9 vCPU-hours."]}}